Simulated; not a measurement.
{"formula": "La2Pt4AuSi3", "space_group": "P-4m2", "property": "orbital make-up of the electronic states", "method": {"name": "r²SCAN, with Löwdin's projections of the states", "program": "our DFT code", "known_error": "In our tests on 61 crystals, our DFT code and VASP agreed within 0.05 eV on a centre and 1 point on a share nine times in ten, but another choice of orbitals often changes a share by 10 to 60% of itself, and typically moves a centre by 0.1 eV, or by 0.3 for an early metal's d and 0.7 for a metal's p."}, "notes": ["Our DFT code projects the states on free atoms' orbitals, made orthogonal by Löwdin's method, and our own script averages over energy, so counts and shares are approximate.", "A shell's centre is the mean energy of the middle 80% of its filled states, over all its element's atoms, and its marks are the means around their 10% and 90% points. Its count includes its share of the bonds, so a formally empty shell has one too.", "Energies are from the Fermi level, and states are counted down to −12 eV, or −17 for La 5d and Si 3p. A shell may have gaps between its marks, so its centre is a mean and needn't be a level. Weight in a distant band can pull a mark far out, and the centre too.", "Densities of states are of both spins, and are converged to about 5%, except beside narrow peaks and in dips. Those at the Fermi level are averaged over about 0.1 eV, so beside a steep edge they take in its tail.", "The rest of the states lies in shells that aren't named, such as most elements' outer s, or in no orbital, as between the atoms. Most metals' empty p shells aren't projected on, so their neighbours' counts and shares take in part of that weight.", "The d shell of La is wide enough to take in part of the neighbours' states, so its weight in the filled states and at the Fermi level can be too high.", "The f shell of La is empty in the free atom, so its count is mixed in from other states, and its weight in the filled states and at the Fermi level depends much on the projection.", "These states are calculated without spin–orbit coupling, which would split Au 5d and Pt 5d."], "values": {"filled_shells": {"La 5d": {"electrons_per_atom": 2.1, "centre_eV": -3.06, "lower_mark_eV": -7.7, "upper_mark_eV": -0.3}, "La 4f": {"electrons_per_atom": 0.2, "centre_eV": -2.35, "lower_mark_eV": -5.6, "upper_mark_eV": -0.3}, "Pt 5d": {"electrons_per_atom": 9.0, "centre_eV": -3.92, "lower_mark_eV": -5.9, "upper_mark_eV": -1.9}, "Au 5d": {"electrons_per_atom": 9.6, "centre_eV": -4.86, "lower_mark_eV": -6.1, "upper_mark_eV": -2.3}, "Si 3p": {"electrons_per_atom": 2.8, "centre_eV": -3.87, "lower_mark_eV": -6.5, "upper_mark_eV": -0.5}}, "states_at_the_fermi_level_per_eV_per_atom": 0.42, "mean_states_per_eV_per_atom_in_ranges_from_the_fermi_level": {"−1.5 to 0 eV": 0.48, "−0.3 to 0 eV": 0.51, "0 to 0.3 eV": 0.41, "0 to 1.5 eV": 0.44}, "shares_at_the_fermi_level_percent": {"Si 3p": 29, "Pt 5d": 27, "La 5d": 25, "La 4f": 3, "Au 5d": 3, "the rest": 13}, "states_at_the_fermi_level_per_eV_per_atom_of_its_element": {"La 5d": 0.52, "La 4f": 0.063, "Pt 5d": 0.28, "Au 5d": 0.12, "Si 3p": 0.4}}, "structure": {"cell": {"a": 4.324, "c": 10.204}, "sites": [["La", "2g", 0, 0.5, 0.2552], ["Pt", "1a", 0, 0, 0], ["Pt", "1b", 0.5, 0.5, 0], ["Pt", "2g", 0, 0.5, 0.6501], ["Au", "1c", 0.5, 0.5, 0.5], ["Si", "1d", 0, 0, 0.5], ["Si", "2g", 0, 0.5, 0.8799]], "relaxed_in": "r²SCAN", "starting_structure": "a calculated one from the Alexandria database"}, "ground_state": {"method": "r²SCAN", "program": "our DFT code", "energy_above_hull_meV_per_atom": 87, "magnetic_order": "none"}, "notes_on_the_results": {"notes": ["Within 1.5 eV of the Fermi level the density of states, per eV and atom and averaged over about 0.1 eV, is highest (0.68) at −0.60 eV. Within 1.5 eV of the Fermi level it is lowest (0.32) at −1.35 eV."]}, "run_times": {"this_property": ["Our DFT code, r²SCAN single point with density of states (10 atoms, 256 k-points, 1,575-point k-mesh for the density of states): 23 s on 16 vCPUs (AMD EPYC)."]}}